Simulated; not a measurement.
{"formula": "HgCd2Te3", "space_group": "Cmc2_1", "property": "point defect", "of": {"defect": "Cd on Hg's site"}, "method": {"name": "HSE06 supercell at one k-point, with the atoms held where r²SCAN+rVV10 left them after a search in PBEsol, and corrected for its size", "program": "VASP 6.6.1, with our DFT code for the band gap and the permittivities, and pydefect 0.10.1 for the correction"}, "notes": ["Charges from +2 to −2 were calculated, in a supercell of 48 atoms whose images lie 11.0 Å apart. There, at one mean-value k-point, away from Γ, VASP relaxed 14 defect structures with PBEsol, and then, with r²SCAN+rVV10, the best at each charge that the defect held. A relaxation stops, often at its first step in the second functional, once it is predicted to gain under 4 meV more in the first or 8 meV in the second, and that gain is counted. One that runs out of steps may have up to 50 meV left. The size correction (after Kumagai and Oba) uses a static permittivity of 12.5 to 13.5 by axis.", "An electron that might trap itself beside it wasn't sought. Only the nearest neighbours are listed, so longer bonds may be left out.", "The remaining notes are on the crystal's structure and ground state.", "The ground state's two gaps alone don't show whether spin–orbit coupling has inverted the bands.", "Without spin–orbit coupling, a narrow gap in r²SCAN+rVV10 of a compound of Sb, Te, Hg or Tl can be too wide as well as too narrow.", "With spin–orbit coupling a gap in r²SCAN+rVV10 is usually too narrow, unless the bands are inverted, so it needn't be nearer the real one than the gap without."], "caution": "Some of these results are doubtful; see the notes after them.", "structure": {"cell": {"a": 13.802, "b": 7.971, "c": 7.563}, "sites": [["Hg", "4a", 0, 0.1668, 0], ["Cd", "8b", 0.1669, 0.3333, 0.4988], ["Te", "4a", 0, 0.167, 0.374], ["Te", "8b", 0.1669, 0.3338, 0.8723]], "relaxed_in": "r²SCAN+rVV10", "starting_structure": "a calculated one from the Open Quantum Materials Database"}, "values": {"host_band_gap_eV": 1.06, "stable_charges": [0], "transition_levels": []}, "ground_state": {"method": "r²SCAN+rVV10", "program": "our DFT code", "energy_above_hull_meV_per_atom": 8, "magnetic_order": "none"}, "notes_on_the_results": {"notes": ["VASP then ran HSE06 on one of the defect's structures and on the perfect cell, with the atoms held. Those are the states that were stable in r²SCAN or might become so, and the hybrid hasn't tested any other charge. The valence-band top is the perfect cell's highest level, moved by r²SCAN's step from its k-point to the true top, and the gap of 1.1 eV is HSE06's by our DFT code. These values leave out spin–orbit coupling, which narrows the ground state's gap by 0.25 eV.", "The defect is neutral at every Fermi level, with no level found in the gap. No positive state was found to be stable in the gap. No negative state was found to be stable in the gap.", "Counting from the valence-band top, the study from r²SCAN+rVV10's energies, in the same gap, has no level in the gap.", "At a charge of 0, it has 4 Te at 2.82 Å, where Hg had 4 Te at 2.83 Å.", "Another form of this crystal is 4 meV per atom lower, so this one may be unstable to a distortion that this supercell can't hold."], "on_the_method": {"known_error": "This sort of defect wasn't checked systematically, but donors' levels deeper than 0.1 eV were 0.3 eV from measured ones on average, and anion vacancies' 0.5 eV."}}, "run_times": {"this_property": ["Our DFT code, r²SCAN single point, 2 runs (12 atoms): 16 s (3×3×3 k-mesh) and 32 s (90 k-points) on 4 vCPUs (AMD EPYC).", "Our DFT code, r²SCAN single point with band energies (12 atoms, 60 k-points, bands at 70 k-points): 29 s on 16 vCPUs (AMD EPYC).", "Our DFT code, r²SCAN single point with band energies (12 atoms, 60 k-points, bands at 4 k-points): 26 s on 4 vCPUs (AMD EPYC).", "Our DFT code, HSE06 single point (12 atoms, 36 k-points): 2.9 min on 16 vCPUs (AMD EPYC).", "Our DFT code, r²SCAN single point with band energies (12 atoms, 60 k-points, bands at 4 k-points): 28 s on 4 vCPUs (AMD EPYC).", "Our DFT code, r²SCAN DFPT Γ-point phonons, permittivity and Born charges with their ground state (12 atoms, 90 k-points, further k-points of its own for the field's response): 3.2 min on 16 vCPUs (AMD EPYC).", "pydefect, finite-size charge corrections, 11 runs: 2 to 3 s each on 4 vCPUs (Intel Xeon), summing to 25 s.", "Its runs, timed or not, include those on the perfect crystal, and the semilocal search for the defect's structures."]}}